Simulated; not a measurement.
{"material": "amorphous Si₅₉Zn₂₃Y₁₁Na₇ oxide", "family": "silicate glasses and oxynitrides", "design": {"base": "Si", "second": "Zn", "second_percent": 23, "third": "Y", "third_percent": 11, "fourth": "Na", "fourth_percent": 7, "nitrogen": 0}, "nominal_atomic_percent": {"Na": 2.68, "O": 61.69, "Si": 22.61, "Y": 4.21, "Zn": 8.81}, "method": "One cell of this glass, which learned potentials quenched from the melt and DFT then relaxed. One cell's values scatter about the glass's. Springs kept the hot anions from pairing. So fast a quench leaves more disorder than a real glass has, and the composition may really crystallise or unmix. VASP then calculated the cells in r²SCAN+rVV10 at one k-point, without spin. A cell counts as relaxed if no force is over 0.15 eV/Å. A learned potential proposes how the ions follow a strain or a field, and directions in which it slides are pinned. That can leave one cell's modulus a fifth too high. The moduli are Voigt's averages, an upper bound. Neighbours are counted within 1.32 times the cation's usual distance to its three nearest anions, and their means are over the cations. The mean bond length averages each kind of bond's median. The formation energy is from the elements' crystals and molecules, whose runs had their own cutoff and k-meshes, with no correction. The electrons' responses are plain r²SCAN's. The spectrum is of independent electrons on a finer mesh, with the empty bands raised by HSE06's shift. Tauc's line is fitted where α is 30,000 to 200,000 per cm, and no gap is given where it ends well below the cells' lowest transitions. The index is at 633 nm, from ε∞ in a finite field, with that spectrum's dispersion.", "check_against_measurements": {"summary": "Against measurements on dense films and bulk glasses of oxides and oxynitrides, this method's mean error, and its root-mean-square error in a change, were: density 1% low and 5% (45 cases); Young's modulus 18% low and 21% (29 cases); index 1% high and 3% (34 cases); dielectric constant κ 3% low and 37% (76 cases); Tauc gap 13% low and 23% (31 cases, and 1 with no value). Over amorphous materials of all sorts, they were 1% high and 2% for 50 bond lengths, and 1% high and 13% for 53 coordination numbers. No formation energy or thermal conductivity was compared.", "properties": {"density": {"bar": "met", "least_change_taken_as_resolved": "12%"}, "Young's modulus": {"bar": "missed, with an error in a change of 21% (23% among films), against a bar of 11% and 64% for predicting no change", "least_change_taken_as_resolved": "26%"}, "refractive index": {"bar": "missed, with an error in a change of 4.1% among films, against a bar of 3.5% and 19% for predicting no change", "least_change_taken_as_resolved": "7%"}, "dielectric constant κ": {"bar": "missed, with an error in a change of 37% (45% among films), against a bar of 15% and 90% for predicting no change", "least_change_taken_as_resolved": "57%"}, "Tauc gap": {"bar": "missed, with an error in a change of 23%, against a bar of 9% and 39% for predicting no change", "least_change_taken_as_resolved": "26%"}, "mean bond length": {"bar": "missed, with an error in a change of 2.7% among films, against a bar of 2% and 22% for predicting no change", "least_change_taken_as_resolved": "4%"}, "mean coordination number": {"bar": "missed, with an error in a change of 13% (15% among films), against a bar of 10% and 69% for predicting no change", "least_change_taken_as_resolved": "17%"}}}, "atoms_in_the_cell": {"Na": 3, "O": 64, "Si": 23, "Y": 5, "Zn": 9}, "density_g_per_cm3": 3.024, "youngs_modulus_gpa": 65.499, "mean_coordination": 4.4, "mean_bond_length_angstrom": 1.899, "formation_energy_ev_per_atom": -2.798, "bulk_modulus_gpa": 45.361, "shear_modulus_gpa": 26.005, "failures": [], "structure_from_the_learned_potential": {"cubic_cell_side_angstrom": 11.54, "positions_angstrom": {"Na": [[8.831, 6.575, 7.481], [0.396, 1.503, 10.334], [4.31, 6.649, 4.155]], "O": [[3.906, 1.096, 7.027], [1.897, 3.47, 2.396], [3.02, 7.703, 8.502], [6.455, 6.704, 3.197], [6.184, 5.073, 11.026], [2.616, 9.624, 10.254], [5.21, 8.876, 3.473], [7.718, 2.769, 1.383], [4.58, 11.268, 0.915], [10.189, 4.622, 7.19], [11.075, 1.028, 5.122], [6.436, 0.803, 7.726], [3.776, 6.368, 1.865], [7.956, 5.853, 5.375], [1.761, 5.744, 9.879], [4.837, 4.888, 5.713], [0.635, 2.964, 6.616], [2.376, 0.608, 11.358], [8.028, 11.067, 0.974], [3.431, 10.786, 5.159], [4.24, 5.415, 9.057], [3.7, 7.195, 10.98], [4.143, 3.196, 3.756], [8.9, 8.951, 0.141], [1.261, 9.899, 2.676], [6.57, 4.198, 3.842], [10.166, 1.986, 7.989], [0.257, 0.57, 1.32], [10.831, 2.972, 1.934], [5.805, 10.666, 9.749], [8.452, 4.18, 9.954], [11.219, 7.742, 2.749], [9.773, 1.469, 0.068], [9.352, 3.015, 4.42], [0.81, 3.858, 11.534], [5.283, 3.133, 8.072], [5.783, 0.335, 3.266], [8.552, 0.656, 5.434], [3.06, 1.129, 2.392], [5.985, 8.099, 0.985], [8.168, 6.765, 10.505], [6.565, 1.612, 10.373], [1.439, 0.33, 6.551], [0.782, 9.085, 8.397], [11.044, 9.473, 4.704], [8.733, 5.472, 2.855], [3.272, 9.012, 1.271], [1.965, 2.002, 4.584], [3.072, 10.2, 7.71], [10.289, 10.397, 7.689], [10.507, 6.919, 0.222], [5.827, 2.33, 5.625], [0.252, 3.681, 9.096], [10.018, 8.266, 9.419], [10.209, 9.963, 2.148], [1.392, 7.355, 0.793], [8.29, 11.477, 9.228], [9.595, 0.974, 2.894], [2.73, 3.222, 9.93], [0.161, 5.362, 2.044], [7.803, 8.977, 2.67], [4.519, 2.287, 0.564], [6.959, 5.772, 8.459], [11.077, 10.514, 10.326]], "Si": [[10.979, 3.332, 7.733], [9.419, 7.678, 10.843], [3.552, 1.028, 0.773], [7.434, 5.404, 9.955], [1.459, 4.15, 10.056], [7.496, 5.608, 3.843], [3.047, 11.336, 6.575], [0.907, 1.678, 5.73], [2.786, 2.473, 3.284], [2.367, 9.179, 8.739], [6.721, 0.358, 9.324], [0.59, 3.904, 1.569], [6.355, 8.23, 2.58], [9.629, 1.433, 4.462], [11.534, 6.844, 1.472], [2.998, 7.444, 0.972], [10.483, 1.381, 1.546], [8.714, 9.729, 1.571], [5.326, 3.703, 4.756], [3.179, 6.47, 9.547], [11.377, 9.325, 3.165], [5.332, 1.855, 7.148], [10.891, 9.6, 8.982]], "Y": [[3.877, 10.497, 3.114], [6.468, 1.095, 1.31], [4.837, 3.406, 10.189], [1.23, 10.374, 0.478], [4.736, 9.484, 11.125]], "Zn": [[5.434, 6.193, 0.798], [8.91, 3.678, 2.481], [11.41, 10.489, 6.146], [9.256, 11.267, 10.866], [9.124, 0.503, 7.536], [5.455, 5.116, 7.514], [6.842, 0.673, 4.667], [9.212, 4.45, 5.637], [8.363, 2.77, 11.103]]}}, "structure_relaxed_by_dft": {"cubic_cell_side_angstrom": 11.504, "positions_angstrom": {"Na": [[8.799, 6.596, 7.439], [0.397, 1.487, 10.291], [4.241, 6.629, 4.126]], "O": [[3.905, 1.106, 6.997], [1.9, 3.44, 2.387], [3.004, 7.682, 8.458], [6.421, 6.654, 3.137], [6.176, 5.053, 10.993], [2.594, 9.59, 10.225], [5.193, 8.835, 3.487], [7.683, 2.768, 1.362], [4.56, 11.227, 0.892], [10.133, 4.647, 7.182], [11.057, 1.032, 5.091], [6.439, 0.799, 7.687], [3.76, 6.318, 1.851], [7.912, 5.868, 5.359], [1.735, 5.735, 9.834], [4.819, 4.869, 5.673], [0.615, 2.994, 6.593], [2.347, 0.612, 11.308], [7.994, 11.028, 0.99], [3.378, 10.765, 5.127], [4.227, 5.401, 9.015], [3.678, 7.169, 10.936], [4.166, 3.167, 3.706], [8.896, 8.93, 0.144], [1.286, 9.861, 2.691], [6.582, 4.175, 3.821], [10.103, 1.984, 7.92], [0.262, 0.562, 1.338], [10.792, 2.962, 1.944], [5.764, 10.627, 9.69], [8.439, 4.159, 9.896], [11.187, 7.72, 2.774], [9.748, 1.461, 0.061], [9.308, 3.002, 4.428], [0.797, 3.866, 0.005], [5.287, 3.13, 8.044], [5.758, 0.318, 3.255], [8.533, 0.621, 5.425], [3.044, 1.102, 2.383], [5.972, 8.088, 0.977], [8.147, 6.741, 10.477], [6.545, 1.608, 10.335], [1.431, 0.358, 6.569], [0.784, 9.079, 8.331], [11.01, 9.463, 4.716], [8.74, 5.465, 2.858], [3.273, 8.974, 1.272], [1.992, 2.012, 4.599], [3.085, 10.178, 7.687], [10.233, 10.363, 7.664], [10.468, 6.872, 0.246], [5.829, 2.321, 5.594], [0.221, 3.657, 9.082], [10.012, 8.223, 9.393], [10.196, 9.933, 2.145], [1.378, 7.341, 0.803], [8.265, 11.423, 9.208], [9.543, 0.966, 2.887], [2.712, 3.217, 9.895], [0.194, 5.349, 2.089], [7.794, 8.929, 2.68], [4.493, 2.291, 0.567], [6.932, 5.77, 8.425], [11.057, 10.476, 10.292]], "Si": [[10.913, 3.343, 7.71], [9.402, 7.645, 10.816], [3.529, 1.024, 0.759], [7.419, 5.385, 9.913], [1.435, 4.14, 10.025], [7.48, 5.6, 3.824], [3.034, 11.315, 6.555], [0.907, 1.699, 5.725], [2.793, 2.448, 3.275], [2.363, 9.16, 8.703], [6.699, 0.35, 9.29], [0.588, 3.89, 1.582], [6.333, 8.204, 2.576], [9.595, 1.421, 4.456], [11.496, 6.819, 1.497], [2.988, 7.408, 0.966], [10.446, 1.372, 1.545], [8.696, 9.696, 1.581], [5.327, 3.684, 4.723], [3.161, 6.451, 9.506], [11.354, 9.305, 3.18], [5.334, 1.855, 7.115], [10.858, 9.569, 8.942]], "Y": [[3.839, 10.437, 3.095], [6.434, 1.093, 1.319], [4.822, 3.403, 10.159], [1.226, 10.328, 0.484], [4.728, 9.443, 11.076]], "Zn": [[5.453, 6.16, 0.826], [8.869, 3.659, 2.476], [11.395, 10.491, 6.146], [9.235, 11.215, 10.836], [9.057, 0.494, 7.493], [5.44, 5.105, 7.47], [6.825, 0.628, 4.655], [9.166, 4.455, 5.621], [8.32, 2.744, 11.041]]}}, "run_times": ["melt and quench on the learned potential PET-MAD-S 1.6 (with VASP's single points, to correct its pressure), 6 runs (99 to 104 atoms): 3,799 to 11,178 s each on 4 vCPUs (AMD EPYC, Intel Xeon).", "r²SCAN+rVV10 relaxation in VASP, 6 runs (99 to 104 atoms): 530 to 2,215 s each on 16 vCPUs (AMD EPYC, Intel Xeon).", "r²SCAN response to a field in VASP, 4 runs (99 to 101 atoms): 1,689 to 2,346 s each on 16 vCPUs (AMD EPYC, Intel Xeon).", "r²SCAN+rVV10 force constants in VASP, 4 runs (99 to 101 atoms): 1,335 to 1,769 s each on 16 vCPUs (AMD EPYC).", "r²SCAN+rVV10 elastic constants in VASP, 6 runs (99 to 104 atoms): 1,682 to 2,975 s each on 16 vCPUs (AMD EPYC, Intel Xeon).", "HSE06 levels in VASP, 4 runs (99 to 101 atoms): 178 to 464 s each on 16 vCPUs (AMD EPYC).", "r²SCAN optical spectrum in VASP, 4 runs (99 to 101 atoms): 483 to 1,091 s each on 16 vCPUs (AMD EPYC, Intel Xeon).", "r²SCAN response to a field in VASP (again, by damped steps, as the Born charges had missed their sum rule) (101 atoms): 1,576 s on 16 vCPUs (Intel Xeon)."]}